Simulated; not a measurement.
{"series": "added X (4.9 per nm², or 1/2 for each (1×1) cell of the unreconstructed face), on bare HfN(100)", "what_changes": "the halogen X", "about": "These values are gathered from the members' own records, and the series may have further members that aren't given here. A pair of members is compared in the methods that have both. The methods disagree on it if two put it in opposite orders, each by more than any stated margin, and it's otherwise too close to tell if one is within that margin. Signs are counted likewise. A percentage is null where the mean size is within the margin. Agreement between methods doesn't show that they're right.", "quantities": [{"quantity": "the mean energy of 1/2 X₂(g) → X(surface), in eV", "methods_and_checks": ["r²SCAN+rVV10, on the lowest structures that a search on learned potentials and DFT's relaxations found. A mean or a change counts from the starting surface. RPBE and rev-vdW-DF2 are single points on the r²SCAN+rVV10 structures and lattice, and of those only rev-vdW-DF2 has dispersion. The cell keeps the untreated lattice, so a modified layer can be strained. Energies have no zero-point, thermal or spin–orbit terms, and none is a barrier. These values haven't been checked against measurements."], "members": [{"member": "F", "note": "The added atoms lie on the surface, and break none of its back bonds. Its own record lists a doubt.", "r²SCAN+rVV10": -5.5, "RPBE": -4.92, "rev-vdW-DF2": -5.1}, {"member": "Cl", "note": "The added atoms lie on the surface, and break none of its back bonds. Its own record lists a doubt.", "r²SCAN+rVV10": -3.62, "RPBE": -2.96, "rev-vdW-DF2": -3.22}, {"member": "Br", "note": "The added atoms lie on the surface, and break none of its back bonds. Its own record lists a doubt.", "r²SCAN+rVV10": -3.27, "RPBE": -2.55, "rev-vdW-DF2": -2.87}, {"member": "I", "note": "The added atoms lie on the surface, and break none of its back bonds. Its own record lists a doubt.", "r²SCAN+rVV10": -2.79, "RPBE": -2.01, "rev-vdW-DF2": -2.42}], "agreement": {"margin": 0.03, "all methods": {"on_each_member's_sign": {"agree": 4, "disagree": 0}, "on_each_pair's_order": {"agree": 6, "disagree": 0}}, "RPBE against r²SCAN+rVV10": {"on_each_member's_sign": {"agree": 4, "disagree": 0}, "on_each_pair's_order": {"agree": 6, "disagree": 0}, "mean_difference": 0.685, "mean_absolute_difference_as_percent_of_the_mean_size": 18.1, "mean_absolute_difference_in_changes_between_members_as_percent_of_their_mean_size": 7.8}, "rev-vdW-DF2 against r²SCAN+rVV10": {"on_each_member's_sign": {"agree": 4, "disagree": 0}, "on_each_pair's_order": {"agree": 6, "disagree": 0}, "mean_difference": 0.393, "mean_absolute_difference_as_percent_of_the_mean_size": 10.3, "mean_absolute_difference_in_changes_between_members_as_percent_of_their_mean_size": 1.1}}}, {"quantity": "the change of the work function, in eV", "methods_and_checks": ["r²SCAN+rVV10, on the lowest structures that a search on learned potentials and DFT's relaxations found. A mean or a change counts from the starting surface. RPBE and rev-vdW-DF2 are single points on the r²SCAN+rVV10 structures and lattice, and of those only rev-vdW-DF2 has dispersion. The cell keeps the untreated lattice, so a modified layer can be strained. Energies have no zero-point, thermal or spin–orbit terms, and none is a barrier. These values haven't been checked against measurements."], "members": [{"member": "F", "note": "Its own record lists a doubt.", "r²SCAN+rVV10": 2.62, "RPBE": 2.68, "rev-vdW-DF2": 2.48}, {"member": "Cl", "note": "Its own record lists a doubt.", "r²SCAN+rVV10": 2.85, "RPBE": 2.94, "rev-vdW-DF2": 2.64}, {"member": "Br", "note": "Its own record lists a doubt.", "r²SCAN+rVV10": 2.77, "RPBE": 2.84, "rev-vdW-DF2": 2.52}, {"member": "I", "note": "Its own record lists a doubt.", "r²SCAN+rVV10": 2.59, "RPBE": 2.65, "rev-vdW-DF2": 2.31}], "agreement": {"margin": 0.03, "all methods": {"on_each_member's_sign": {"agree": 4, "disagree": 0}, "on_each_pair's_order": {"agree": 5, "disagree": 0, "too_close_to_tell": 1}}, "RPBE against r²SCAN+rVV10": {"on_each_member's_sign": {"agree": 4, "disagree": 0}, "on_each_pair's_order": {"agree": 5, "disagree": 0, "too_close_to_tell": 1}, "mean_difference": 0.07, "mean_absolute_difference_as_percent_of_the_mean_size": 2.6, "mean_absolute_difference_in_changes_between_members_as_percent_of_their_mean_size": 10.8}, "rev-vdW-DF2 against r²SCAN+rVV10": {"on_each_member's_sign": {"agree": 4, "disagree": 0}, "on_each_pair's_order": {"agree": 5, "disagree": 0, "too_close_to_tell": 1}, "mean_difference": -0.22, "mean_absolute_difference_as_percent_of_the_mean_size": 8.1, "mean_absolute_difference_in_changes_between_members_as_percent_of_their_mean_size": 49.5}}}, {"quantity": "the energy to take off HfX(g), in eV", "methods_and_checks": ["r²SCAN+rVV10. Each value is one local removal from the lowest structure that a search found, with ligands from within 5 Å. What stays behind was only relaxed, so a value is an upper bound, and can jump by several eV between members with the atom that was within reach and how well its hole heals. All the methods share those structures, so their agreement doesn't make such a jump a trend in etching. None has been checked against a measurement. RPBE and rev-vdW-DF2 are single points on the r²SCAN+rVV10 structures and lattice, and of those only rev-vdW-DF2 has dispersion. The cell keeps the untreated lattice, so a modified layer can be strained. Energies have no zero-point, thermal or spin–orbit terms, and none is a barrier."], "members": [{"member": "F", "note": "Bonds cut: 5 Hf–N and 1 Hf–F. It had none of its 1 ligand, and took 1 from other atoms. Its own record lists a doubt.", "r²SCAN+rVV10": 7.83, "RPBE": 6.34, "rev-vdW-DF2": 7.57}, {"member": "Cl", "note": "Bonds cut: 5 Hf–N. It had 1 of its 1 ligand already. Its own record lists a doubt.", "r²SCAN+rVV10": 8.24, "RPBE": 6.6, "rev-vdW-DF2": 8.06}, {"member": "Br", "note": "Bonds cut: 5 Hf–N. It had 1 of its 1 ligand already. Its own record lists a doubt.", "r²SCAN+rVV10": 8.39, "RPBE": 6.66, "rev-vdW-DF2": 8.22}, {"member": "I", "note": "Bonds cut: 5 Hf–N. It had 1 of its 1 ligand already. Its own record lists a doubt.", "r²SCAN+rVV10": 8.61, "RPBE": 6.73, "rev-vdW-DF2": 8.49}], "agreement": {"margin": 0.03, "all methods": {"on_each_member's_sign": {"agree": 4, "disagree": 0}, "on_each_pair's_order": {"agree": 6, "disagree": 0}}, "RPBE against r²SCAN+rVV10": {"on_each_member's_sign": {"agree": 4, "disagree": 0}, "on_each_pair's_order": {"agree": 6, "disagree": 0}, "mean_difference": -1.69, "mean_absolute_difference_as_percent_of_the_mean_size": 20.4, "mean_absolute_difference_in_changes_between_members_as_percent_of_their_mean_size": 50.6}, "rev-vdW-DF2 against r²SCAN+rVV10": {"on_each_member's_sign": {"agree": 4, "disagree": 0}, "on_each_pair's_order": {"agree": 6, "disagree": 0}, "mean_difference": -0.182, "mean_absolute_difference_as_percent_of_the_mean_size": 2.2, "mean_absolute_difference_in_changes_between_members_as_percent_of_their_mean_size": 17.3}}}, {"quantity": "the energy to take off HfX₄(g), in eV", "methods_and_checks": ["r²SCAN+rVV10. Each value is one local removal from the lowest structure that a search found, with ligands from within 5 Å. What stays behind was only relaxed, so a value is an upper bound, and can jump by several eV between members with the atom that was within reach and how well its hole heals. All the methods share those structures, so their agreement doesn't make such a jump a trend in etching. None has been checked against a measurement. RPBE and rev-vdW-DF2 are single points on the r²SCAN+rVV10 structures and lattice, and of those only rev-vdW-DF2 has dispersion. The cell keeps the untreated lattice, so a modified layer can be strained. Energies have no zero-point, thermal or spin–orbit terms, and none is a barrier."], "members": [{"member": "F", "note": "Bonds cut: 5 Hf–N and 4 Hf–F. It had none of its 4 ligands, and took 4 from other atoms. Its own record lists a doubt.", "r²SCAN+rVV10": 6.12, "RPBE": 4.19, "rev-vdW-DF2": 5.41}, {"member": "Cl", "note": "Bonds cut: 5 Hf–N and 4 Hf–Cl. It had none of its 4 ligands, and took 4 from other atoms. Its own record lists a doubt.", "r²SCAN+rVV10": 6.78, "RPBE": 4.4, "rev-vdW-DF2": 6.11}, {"member": "Br", "note": "Bonds cut: 5 Hf–N and 4 Hf–Br. It had none of its 4 ligands, and took 4 from other atoms. Its own record lists a doubt.", "r²SCAN+rVV10": 7.13, "RPBE": 4.52, "rev-vdW-DF2": 6.42}, {"member": "I", "note": "Bonds cut: 5 Hf–N and 4 Hf–I. It had none of its 4 ligands, and took 4 from other atoms. Its own record lists a doubt.", "r²SCAN+rVV10": 7.67, "RPBE": 4.64, "rev-vdW-DF2": 6.93}], "agreement": {"margin": 0.03, "all methods": {"on_each_member's_sign": {"agree": 4, "disagree": 0}, "on_each_pair's_order": {"agree": 6, "disagree": 0}}, "RPBE against r²SCAN+rVV10": {"on_each_member's_sign": {"agree": 4, "disagree": 0}, "on_each_pair's_order": {"agree": 6, "disagree": 0}, "mean_difference": -2.49, "mean_absolute_difference_as_percent_of_the_mean_size": 35.9, "mean_absolute_difference_in_changes_between_members_as_percent_of_their_mean_size": 70.6}, "rev-vdW-DF2 against r²SCAN+rVV10": {"on_each_member's_sign": {"agree": 4, "disagree": 0}, "on_each_pair's_order": {"agree": 6, "disagree": 0}, "mean_difference": -0.708, "mean_absolute_difference_as_percent_of_the_mean_size": 10.2, "mean_absolute_difference_in_changes_between_members_as_percent_of_their_mean_size": 4.2}}}]}